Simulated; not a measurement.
{"formula": "BaPtSn4", "space_group": "Cmcm", "property": "orbital make-up of the electronic states", "method": {"name": "r²SCAN, with Löwdin's projections of the states", "program": "our DFT code", "known_error": "In our tests on 61 crystals, our DFT code and VASP agreed within 0.05 eV on a centre and 1 point on a share nine times in ten, but another choice of orbitals often changes a share by 10 to 60% of itself, and typically moves a centre by 0.1 eV, or by 0.3 for an early metal's d and 0.7 for a metal's p."}, "notes": ["Our DFT code projects the states on free atoms' orbitals, made orthogonal by Löwdin's method, and our own script averages over energy, so counts and shares are approximate.", "A shell's centre is the mean energy of the middle 80% of its filled states, over all its element's atoms, and its marks are the means around their 10% and 90% points. Its count includes its share of the bonds, so a formally empty shell has one too.", "Energies are from the Fermi level, and states are counted down to −12 eV, or −17 for Ba 5p, Sn 5s and Sn 5p. A shell may have gaps between its marks, so its centre is a mean and needn't be a level. Weight in a distant band can pull a mark far out, and the centre too.", "Densities of states are of both spins, and are converged to about 5%, except beside narrow peaks and in dips. Those at the Fermi level are averaged over about 0.1 eV, so beside a steep edge they take in its tail.", "The rest of the states lies in shells that aren't named, such as most elements' outer s, or in no orbital, as between the atoms. Most metals' empty p shells aren't projected on, so their neighbours' counts and shares take in part of that weight.", "The empty d shell of Ba is projected on for the shares, and not for the counts.", "The d shell of Ba is wide enough to take in part of the neighbours' states, so its weight at the Fermi level can be too high.", "These states are calculated without spin–orbit coupling, which would split Ba 5p, Pt 5d and Sn 5p.", "The remaining notes are on the crystal's structure and ground state.", "r²SCAN puts grey tin, the reference for Sn, about 0.1 eV per atom too far below white tin, the metal (against the real difference in Mehl et al., arXiv:2010.07168). So a metal's formation energy can be about 0.1 eV too high for each Sn atom, as our fit to measured intermetallics also finds, with a wide scatter. That changes its energy above the hull only where elemental Sn is a competing phase."], "structure": {"cell": {"a": 4.643, "b": 18.679, "c": 7.409}, "sites": [["Ba", "4c", 0, 0.383, 0.25], ["Pt", "4c", 0, 0.7113, 0.25], ["Sn", "4a", 0, 0, 0], ["Sn", "4c", 0, 0.5677, 0.25], ["Sn", "8f", 0, 0.1906, 0.0411]], "relaxed_in": "r²SCAN", "starting_structure": "a calculated one from the Alexandria database"}, "values": {"filled_shells": {"Ba 5p": {"electrons_per_atom": 5.9, "centre_eV": -14.04, "lower_mark_eV": -14.1, "upper_mark_eV": -13.2}, "Pt 5d": {"electrons_per_atom": 9.1, "centre_eV": -3.88, "lower_mark_eV": -5.5, "upper_mark_eV": -2.2}, "Sn 5s": {"electrons_per_atom": 1.6, "centre_eV": -7.15, "lower_mark_eV": -9.8, "upper_mark_eV": -2.2}, "Sn 5p": {"electrons_per_atom": 2.7, "centre_eV": -3.13, "lower_mark_eV": -7.8, "upper_mark_eV": -0.7}}, "states_at_the_fermi_level_per_eV_per_atom": 0.46, "mean_states_per_eV_per_atom_in_ranges_from_the_fermi_level": {"−1.5 to 0 eV": 0.42, "−0.3 to 0 eV": 0.42, "0 to 0.3 eV": 0.48, "0 to 1.5 eV": 0.44}, "shares_at_the_fermi_level_percent": {"Sn 5p": 62, "Sn 5s": 12, "Ba 5d": 12, "Pt 5d": 9, "the rest": 5}, "states_at_the_fermi_level_per_eV_per_atom_of_its_element": {"Ba 5d": 0.32, "Pt 5d": 0.25, "Sn 5s": 0.087, "Sn 5p": 0.43}}, "ground_state": {"method": "r²SCAN", "program": "our DFT code", "energy_above_hull_meV_per_atom": 92, "magnetic_order": "none"}, "notes_on_the_results": {"notes": ["Within 1.5 eV of the Fermi level the density of states, per eV and atom and averaged over about 0.1 eV, is highest (0.54) at +0.85 eV. Within 1.5 eV of the Fermi level it is lowest (0.36) at +0.50 eV."]}, "run_times": {"this_property": ["Our DFT code, r²SCAN single point with density of states, 2 runs (12 atoms, 320 k-points, 2,025-point k-mesh for the density of states): 65 to 66 s each on 16 vCPUs (AMD EPYC).", "Of these, the runs added for the analysis of the shells (methods run: r²SCAN) used 18 vCPU-minutes.", "Of these, the runs added for the analysis of the Fermi level (methods run: r²SCAN) used 17 vCPU-minutes.", "A calculation may also rest on runs that weren't added for it."]}}